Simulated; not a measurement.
{"layers_of": "Cp", "formula": "C5H5", "series": "Only the coverage changes.", "abbreviations": {"Cp": "cyclopentadienyl, C5H5"}, "face": "Ir(211)", "about": "Part of a network of reactions for the thermal atomic layer deposition of Ir on itself. The slab was cut from the crystal at rev-vdW-DF2's lattice (a = 3.859 Å), and is 8.5 Å thick, with its lowest 50% of atoms held. It has (111) terraces three atoms wide, between (100) steps. In rev-vdW-DF2's tests of this slab with Cl, CO and an adatom, a finer k-mesh than the energies' moved an energy of adsorption by up to 0.008 eV (0.4%), a wider cell (where the site was the same) by 0.009 eV (0.5%), and more held layers by 0.02 eV (1.2%), where the percentages are of those energies' mean size.", "method": "Plane-wave PAW DFT in our DFT code. rev-vdW-DF2 made the structures and vibrations, from starts that learned potentials proposed, and r²SCAN+rVV10, optB88-vdW and RPBE are single points on those structures. optB88-vdW is close kin to rev-vdW-DF2, so their agreement shows little. RPBE has no dispersion, so it binds large fragments too weakly, to the slab and to each other. A star marks what is adsorbed. Energies are electronic, with no zero-point energy unless they say so. PET-MAD ran with D3 dispersion. The slab is Ir72, with its lowest 36 atoms held, in a cell of 1.09 nm² by 27.5 Å, with a dipole correction. Its k-mesh is 2×2 shifted for structures and 3×3 shifted for energies, which are extrapolated from a Gaussian smearing of 0.2 eV. Each energy had a search for lower electronic states. rev-vdW-DF2's also tested for a magnet, and the other methods have spin only where it found one. Each layer is the lowest that was found with every copy whole and touching the slab, and with no atom of the slab over about 1.8 Å from its site. It has to repeat with the cell, so an order that doesn't fit is missed. Copies may not come within bonding distance, of about 1.25 single bonds, except by metal, Si or B atoms, or as bare P. Nothing here tests a layer against breaking up, or against a compound of the film. The cell holds only a few copies, and some counts can't pack evenly in it. So where the binding jumps, and by how much, depends on the cell as well as on the ligand. ", "known_errors": ["Against 9 binding energies of H, O and small molecules on Ru, Rh and Ir, derived from measurements, the mean absolute error was 0.33 eV (29% of the mean size) in rev-vdW-DF2, 0.49 (43%) in r²SCAN+rVV10, 0.33 (29%) in optB88-vdW and 0.29 (25%) in RPBE. In rev-vdW-DF2, all of them were too strong. RPBE's error is mostly that of NH₃ and two alkanes, which it binds too weakly or not at all. In rev-vdW-DF2, 7 differences between them of over 0.2 eV (0.61 on average) were 25% off, and 100% had the right sign. So rev-vdW-DF2 missed our pass mark (0.2 eV and 25%, with differences under 50% off and 85% right in sign). Trends between faces are barely tested. No measured case had a halogen, a precursor or a large ligand, or was on Mo or a compound.", "Against the 7 densest layers seen in vacuum on Ru and Rh, the mean absolute error was 0.10 of a layer (17% of the mean size) in rev-vdW-DF2, 0.14 (23%) in r²SCAN+rVV10, 0.10 (17%) in optB88-vdW and 0.08 (14%) in RPBE. Ours end where one more molecule binds by under 30 kT, partly at assumed temperatures, and Cl's and Br's were 56% and 31% too dense in rev-vdW-DF2, though slow sticking may limit the measured ones. Against 2 measured falls of binding with coverage on Ru, the mean absolute error was 0.18 eV (41% of the mean size) in rev-vdW-DF2, 0.15 (34%) in r²SCAN+rVV10, 0.18 (40%) in optB88-vdW and 0.07 (16%) in RPBE. So rev-vdW-DF2 met our pass mark (20% in the layers, and 0.2 eV and 50% in the falls). No measured case was of a large ligand, or on Mo or a compound.", "For 42 random fragments and faces, a search twice as long from another seed differed by 0.010 eV a copy on average over 216 counts (4% of their mean change with coverage), and 0.24 at worst, where no atom of the slab had moved by over 0.8 Å. Where one had, it was 0.037 eV a copy on average over 69 counts (11% of their mean change with coverage), and 0.23 at worst.", "In 54 random cases with no spin in the narrower cells, VASP's r²SCAN+rVV10 gave the changes in a copy's mean energy with coverage within 0.011 eV of this program's on average (2.4% of their mean size), and 0.05 eV at worst."], "search": "At each count the learned potential PET-MAD began 48 to 96 relaxations, of ordered and random arrangements and of changes to the lowest. Another learned potential also ranked the lowest, with short anneals. DFT relaxed up to 5 of each count, and a lower one may exist.", "reaction": "5 CH4(g) → (Cp)* + 7.5 H2(g)", "how_to_read": "A further copy's energy is the mean for those added since the row before. Structures have z from the clean slab's highest atom, and leave out H. Distances between copies leave out H.", "clean_face_in_rev-vdW-DF2": {"sides_Å": [[10.57, 0.0], [-2.11, 10.35]], "repeats_of_its_smallest_cell": 6, "work_function_eV": 5.53, "highest_atoms_Å": "Ir 5.99 0.87 -2.24; Ir 5.99 9.50 -2.24; Ir 3.88 2.59 -2.25; Ir 8.11 7.77 -2.24; Ir -0.35 6.05 -2.25; Ir 1.77 4.32 -2.24; Ir 0.00 8.63 -1.35; Ir 2.11 6.90 -1.35; Ir 0.00 0.00 -1.35; Ir 4.23 5.18 -1.35; Ir 6.34 3.45 -1.35; Ir 8.45 1.72 -1.35; Ir 2.45 9.48 -0.72; Ir 4.57 7.75 -0.72; Ir 2.45 0.85 -0.72; Ir 6.68 6.03 -0.72; Ir 8.79 4.30 -0.72; Ir 0.34 2.57 -0.72; Ir 4.87 1.65 0.00; Ir 6.98 -0.08 0.00; Ir 2.76 3.38 0.00; Ir 6.98 8.55 0.00; Ir -1.47 6.83 0.00; Ir 0.64 5.10 0.00"}, "layers": [{"copies": 1, "per_nm²": 0.9, "each_further_copy_eV": {"rev-vdW-DF2": 3.14, "r²SCAN+rVV10": 3.54, "optB88-vdW": 3.28, "RPBE": 4.91, "range": "1.77 eV, 48% of their mean size (0.40 eV without RPBE)", "signs": "agree"}, "in_rev-vdW-DF2": {"copies_by_their_bonds": {"C to 1 Ir (×5)": 1}, "bonds_to_the_slab_Å": {"C–Ir": "2.16 to 2.21"}, "mean_bader_charge_e": -0.13, "work_function_eV": 4.72, "largest_move_of_a_slab_atom_Å": 0.12, "structure_Å": "C 1.92 2.63 1.88; C 0.45 2.70 1.59; C 0.09 4.13 1.88; C 1.28 4.89 2.15; C 2.42 3.96 2.15"}}, {"copies": 2, "per_nm²": 1.8, "each_further_copy_eV": {"rev-vdW-DF2": 3.38, "r²SCAN+rVV10": 3.8, "optB88-vdW": 3.5, "RPBE": 5.18, "range": "1.80 eV, 45% of their mean size (0.42 eV without RPBE)", "signs": "agree"}, "mean_of_all_copies_eV": {"rev-vdW-DF2": 3.26, "r²SCAN+rVV10": 3.67, "optB88-vdW": 3.39, "RPBE": 5.05}, "in_rev-vdW-DF2": {"copies_by_their_bonds": {"C to 1 Ir (×5)": 2}, "bonds_to_the_slab_Å": {"C–Ir": "2.15 to 2.21"}, "to_the_nearest_other_copy_Å": "4.55", "mean_bader_charge_e": -0.2, "work_function_eV": 4.15, "largest_move_of_a_slab_atom_Å": 0.13, "structure_Å": "C 0.09 4.14 1.88; C 0.45 2.71 1.59; C 1.92 2.64 1.88; C 2.43 3.96 2.15; C 1.29 4.90 2.15; C 4.32 9.32 1.88; C 4.68 7.89 1.59; C 6.15 7.81 1.88; C 6.66 9.14 2.15; C 5.52 10.07 2.15"}}, {"copies": 3, "per_nm²": 2.7, "each_further_copy_eV": {"rev-vdW-DF2": 4.04, "r²SCAN+rVV10": 4.44, "optB88-vdW": 4.13, "RPBE": 6.06, "range": "2.02 eV, 43% of their mean size (0.40 eV without RPBE)", "signs": "agree"}, "mean_of_all_copies_eV": {"rev-vdW-DF2": 3.52, "r²SCAN+rVV10": 3.93, "optB88-vdW": 3.64, "RPBE": 5.38}, "in_rev-vdW-DF2": {"copies_by_their_bonds": {"C to 1 Ir (×5)": 3}, "bonds_to_the_slab_Å": {"C–Ir": "2.13 to 2.38"}, "to_the_nearest_other_copy_Å": "3.28 to 3.33", "mean_bader_charge_e": -0.22, "work_function_eV": 3.8, "largest_move_of_a_slab_atom_Å": 0.16, "structure_Å": "C 1.90 2.70 1.88; C 0.43 2.70 1.58; C 0.02 4.12 1.85; C 1.17 4.93 2.14; C 2.35 4.05 2.14; C 7.28 8.95 2.23; C 7.10 7.53 2.15; C 8.43 6.87 2.09; C 9.40 7.94 1.87; C 8.63 9.19 1.80; C 6.34 0.01 2.08; C 4.98 0.62 2.15; C 5.10 2.05 2.23; C 6.43 2.34 1.77; C 7.25 1.12 1.84"}}, {"copies": 4, "per_nm²": 3.7, "each_further_copy_eV": {"rev-vdW-DF2": 5.82, "r²SCAN+rVV10": 6.3, "optB88-vdW": 5.98, "RPBE": 8.83, "range": "3.01 eV, 45% of their mean size (0.48 eV without RPBE)", "signs": "agree"}, "mean_of_all_copies_eV": {"rev-vdW-DF2": 4.1, "r²SCAN+rVV10": 4.52, "optB88-vdW": 4.22, "RPBE": 6.24}, "in_rev-vdW-DF2": {"copies_by_their_bonds": {"C to 1 Ir (×5)": 3, "C to 1 Ir (×4)": 1}, "bonds_to_the_slab_Å": {"C–Ir": "2.07 to 2.25"}, "to_the_nearest_other_copy_Å": "2.72 to 3.11", "mean_bader_charge_e": -0.3, "work_function_eV": 3.67, "largest_move_of_a_slab_atom_Å": 0.27, "structure_Å": "C 9.74 4.49 1.91; C 8.77 3.57 1.29; C 9.50 2.28 1.16; C 10.84 2.43 1.61; C 11.00 3.84 2.07; C 3.23 2.76 2.17; C 3.82 4.07 1.98; C 5.24 3.88 1.85; C 5.57 2.51 2.05; C 4.33 1.77 2.17; C 6.93 9.21 2.09; C 6.48 7.86 1.89; C 5.00 7.85 1.65; C 4.58 9.26 1.93; C 5.74 10.08 2.14; C 0.75 6.69 1.65; C 1.92 7.36 1.04; C 1.62 8.83 1.06; C 0.13 8.88 0.92; C -0.42 7.63 1.54"}}, {"copies": 5, "per_nm²": 4.6, "each_further_copy_eV": {"rev-vdW-DF2": 8.07, "r²SCAN+rVV10": 8.87, "optB88-vdW": 7.82, "RPBE": 9.72, "range": "1.90 eV, 22% of their mean size (1.05 eV without RPBE)", "signs": "agree"}, "mean_of_all_copies_eV": {"rev-vdW-DF2": 4.89, "r²SCAN+rVV10": 5.39, "optB88-vdW": 4.94, "RPBE": 6.94}, "in_rev-vdW-DF2": {"copies_by_their_bonds": {"C to 1 Ir (×5)": 2, "C to 1 Ir (×4)": 1, "C to 1 Ir (×2)": 1, "C to 1 Ir": 1}, "bonds_to_the_slab_Å": {"C–Ir": "2.06 to 2.30"}, "to_the_nearest_other_copy_Å": "2.69 to 2.99", "mean_bader_charge_e": -0.25, "work_function_eV": 4.05, "largest_move_of_a_slab_atom_Å": 0.26, "structure_Å": "C 0.58 5.35 2.36; C -0.80 5.34 2.68; C -1.38 6.58 2.32; C -0.34 7.44 1.77; C 0.90 6.62 1.76; C 7.43 9.21 3.18; C 6.46 8.66 2.27; C 5.37 9.67 2.19; C 5.78 10.76 3.03; C 7.03 10.48 3.60; C 5.21 3.14 1.63; C 6.35 3.85 0.98; C 6.02 5.31 1.06; C 4.51 5.33 0.98; C 4.02 4.06 1.60; C 4.00 1.17 3.52; C 3.45 0.17 4.26; C 3.66 -1.09 3.59; C 4.36 -0.84 2.43; C 4.64 0.60 2.30; C 12.34 0.66 1.21; C 12.30 2.10 1.68; C 10.88 2.47 1.57; C 10.11 1.41 1.08; C 10.95 0.23 0.85"}}, {"copies": 6, "per_nm²": 5.5, "each_further_copy_eV": {"rev-vdW-DF2": 8.94, "r²SCAN+rVV10": 9.86, "optB88-vdW": 8.6, "RPBE": 10.43, "range": "1.83 eV, 19% of their mean size (1.26 eV without RPBE)", "signs": "agree"}, "mean_of_all_copies_eV": {"rev-vdW-DF2": 5.57, "r²SCAN+rVV10": 6.13, "optB88-vdW": 5.55, "RPBE": 7.52}, "in_rev-vdW-DF2": {"copies_by_their_bonds": {"C to 1 Ir": 3, "C to 1 Ir (×2)": 1, "C to 1 Ir (×5)": 1, "C to 1 Ir (×3); H to 1 Ir": 1}, "bonds_to_the_slab_Å": {"C–Ir": "2.06 to 2.30", "H–Ir": "1.82"}, "to_the_nearest_other_copy_Å": "2.78 to 3.03", "mean_bader_charge_e": -0.19, "work_function_eV": 4.38, "largest_move_of_a_slab_atom_Å": 0.21, "structure_Å": "C 0.69 3.93 3.05; C 0.81 5.21 2.34; C 1.25 6.16 3.38; C 1.32 5.51 4.58; C 1.01 4.11 4.37; C 4.28 8.12 2.36; C 4.37 9.59 2.11; C 4.86 10.11 3.41; C 5.01 9.09 4.30; C 4.66 7.85 3.65; C -1.97 9.84 4.06; C -2.52 11.08 3.57; C -3.21 10.83 2.41; C -3.14 9.37 2.10; C -2.29 8.84 3.19; C 5.60 2.85 3.12; C 5.07 4.08 3.54; C 3.83 4.27 2.93; C 3.52 3.13 2.12; C 4.69 2.22 2.21; C 8.57 4.36 1.54; C 8.33 5.81 1.82; C 6.88 6.00 1.58; C 6.32 4.80 1.08; C 7.38 3.77 1.07; C 1.44 8.62 1.24; C 1.47 9.42 2.47; C 0.48 10.36 2.41; C -0.30 10.20 1.19; C 0.08 8.84 0.68"}}], "denser_layers": "The search stopped once further copies bound over 3.5 eV more weakly than a lone one on PET-MAD. Beyond 4 in the cell further copies bind over 3.5 eV more weakly than a lone one in rev-vdW-DF2, so those rows are forced packings. A real layer may saturate well before that.", "whether_the_methods_agree_on_further_copies": {"margin_eV": 0.05, "on_each_member's_sign": {"agree": 6, "disagree": 0}, "on_each_pair's_order": {"agree": 15, "disagree": 0}}, "run_times": ["a search for a fragment's layers with the learned potential PET-MAD (132 atoms): 2,756 s on 16 vCPUs (AMD EPYC).", "anneals by molecular dynamics, and relaxations with a learned potential, and not DFT, 6 runs (82 to 132 atoms): 83 to 118 s each on one shared H100.", "relaxations with a learned potential, and not DFT, 6 runs (82 to 132 atoms): 1 to 3 s each on one shared H100.", "rev-vdW-DF2 relaxation of a slab in our DFT code, 25 runs (72 to 132 atoms): 37 to 494 s each on 16 vCPUs (AMD EPYC).", "rev-vdW-DF2 single point on a slab in our DFT code, with a search for lower electronic states, 8 runs (72 to 132 atoms): 43 to 633 s each on 16 vCPUs (AMD EPYC).", "r²SCAN+rVV10 single point on a slab in our DFT code, with a search for lower electronic states, 7 runs (72 to 132 atoms): 228 to 340 s each on 16 vCPUs (AMD EPYC).", "optB88-vdW single point on a slab in our DFT code, with a search for lower electronic states, 7 runs (72 to 132 atoms): 76 to 125 s each on 16 vCPUs (AMD EPYC).", "RPBE single point on a slab in our DFT code, with a search for lower electronic states, 7 runs (72 to 132 atoms): 53 to 96 s each on 16 vCPUs (AMD EPYC)."]}